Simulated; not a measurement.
{"formula": "La3Pt2Ga3", "space_group": "P-62m", "property": "optical response and colour of a metal", "method": {"name": "r²SCAN", "program": "dft", "known_error": "In our tests on 21 metals, its reflectance near 633 nm missed the measured one by 4 percentage points in the median, but by 19 to 28 in copper, TiN and AuAl₂, and in an earlier test by 38 in VN."}, "notes": ["The spectrum is that of independent particles, without local fields or spin–orbit coupling. The free electrons' damping isn't calculated, but taken as 0.1 eV. The transitions between bands are smeared by 0.1 eV, and their lifetimes, which would smooth peaks and dips, are left out.", "A reflectance is a flat surface's at normal incidence, and the colour is that of its mirror reflection in daylight. They and ε are means over polarisations. The film is free-standing and has that mean ε, and the sunlight is AM1.5G. The sphere is far smaller than the wavelength, and a value for a range is a mean over photon energy.", "r²SCAN misplaces the f levels of La, so the transitions from or to them are unreliable.", "The lowest plasmon is taken as the first energy at which ε₁ rises through zero with an ε₂ under 2, or under 5 if that zero is sharp. The strongest peak of energy loss can lie far higher. Over 8 eV ε₁ often grazes zero, so the plasmon can be many eV wide, and another zero could have counted. Its energy hasn't been tested against measurement."], "caution": "The crystal's structure or ground state is in some doubt; see the notes after the results.", "values": {"unscreened_plasma_energy_of_free_electrons_eV": 3.72, "least_unscreened_plasma_energy_over_polarisations_eV": 2.99, "polarisation_of_plasmon_and_onset": "along c", "lowest_plasmon_eV": 12.93, "interband_onset_eV": null, "reflectance_percent": {"450 nm": 45, "550 nm": 60, "633 nm": 66, "650 nm": 66}, "permittivity_at_633_nm": {"ε1": -11, "ε2": 16}, "interband_ε2": {"0.5 eV": 74, "0.75 eV": 57, "1 eV": 44, "1.25 eV": 39, "1.5 eV": 32, "2 eV": 15, "3 eV": 9.1, "5 eV": 7.6}, "plasmonic_quality_−ε1/ε2_at_633_nm": 0.65, "colour_CIELAB": {"L*": 81, "a*": 3, "b*": 14, "C*": 15}, "sunlight_absorbed_by_an_opaque_piece_percent": 37, "daylight_through_a_10_nm_film_percent": 34, "width_of_hyperbolic_range_eV": 0.0, "absorption_of_a_small_sphere_in_water_um2_per_um3": {"400 to 700 nm": 22, "700 to 1350 nm": 4.2}, "mean_interband_ε2_from_800_to_2500_nm": 48}, "structure": {"cell": {"a": 7.471, "c": 3.986}, "sites": [["La", "3f", 0.4029, 0, 0], ["Pt", "2d", "1/3", "2/3", 0.5], ["Ga", "3g", 0.7765, 0, 0.5]], "relaxed_in": "r²SCAN", "starting_structure": "a guess, made by putting other elements into a known structure and scaling its cell"}, "ground_state": {"method": "r²SCAN", "program": "dft", "energy_above_hull_meV_per_atom": 160, "magnetic_order": "none"}, "notes_on_the_results": {"notes": ["The free electrons' plasma energy is 3.72 eV (3.0 across c and 4.8 along c). The plasmon is given for light polarised along c, where the crystal conducts best. That polarisation's ε₁ first rises through zero at 2.60 eV, but with an ε₂ of 6.8 that is too damped to count as a plasmon. The lowest zero that is sharp, or has little loss, is the plasmon at 12.93 eV.", "Up to 8 eV, the mean ε₂ of the transitions between bands has a local peak of 13 at 4.0 eV. For light polarised along c, the ε₂ of the transitions between bands is already over 1 at 0.3 eV, the lowest energy that is looked at, so no onset is given. A clear window, in which it stays under 1 just above the plasmon, is looked for only where the plasmon lies under 5 eV.", "At 633 nm, depending on the polarisation, it reflects 67% across c and 63% along c, a contrast of 4 points.", "The absorption of a small sphere of it in water has no strong, clear peak between 0.5 and 5 eV, but rises to 69 μm² per μm³ by 5 eV. The sphere's plasmon needs ε₁ near −3.5 and a small ε₂.", "From 2.60 eV to 3.46 eV, ε₁ is negative for one polarisation and positive for another, and that is the widest of several such stretches. But to count as hyperbolic it has to be larger in size than ε₂ in both, and no such range is 0.05 eV wide. Within that stretch it comes nearest at 2.84 eV, where ε is −3.0 + 11i across c and 1.9 + 6.8i along c.", "The remaining notes are on the crystal's structure and ground state.", "Started from a learned potential's guess instead, DFT relaxes the crystal into another form, with space group P-62m and 25.42 Å³ per atom, which is 17 meV per atom lower, and which the energy above the hull doesn't count."]}, "run_times": {"this_property": ["r²SCAN single point with independent-particle optics (8 atoms, 396 k-points, 156 bands, k·p interpolation between the k-points): 2.0 min on 4 vCPUs (AMD EPYC)."]}}